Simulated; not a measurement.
{"formula": "CdAl4O7", "space_group": "C2/c", "property": "phonon spectrum", "method": {"name": "harmonic phonons by finite displacements in r²SCAN", "program": "The DFT code for the forces and phonopy 4.13 for the interpolation, with our own scripts for the force constants and sums", "known_error": "In our tests of r²SCAN on insulators without moments, the highest optical frequency at Γ, without any longitudinal shift, was typically 1.3% from the measured one (91 crystals) and the entropy at 298 K 1.2% (62), with nine in ten within about 6 and 4%, but one soft polar mode was 30% too low."}, "notes": ["The force constants are from frozen waves at 6 distinct wavevectors, on a superlattice that is at least 10 Å across.", "The LO–TO splitting is from Born charges and ε∞ found by perturbation theory with r²SCAN.", "The optical frequencies at Γ are without the shift of the longitudinal modes.", "The sums over the modes are given whether or not the crystal survives to each temperature, and leave out anharmonicity and thermal expansion.", "An instability between the calculated wavevectors could be missed, as could a weak one to a uniform strain.", "The Debye temperature is that of a Debye spectrum with the same mean frequency, and can lie far from the usual one, which rests on the sound waves.", "The dispersion's lines are in the reciprocal axes of the conventional cell, and run from Γ up to the wave that doubles the primitive cell. A point with * is interpolated, which is least sure for the lowest branches, and can make a real mode imaginary. At ζ = 0 the longitudinal modes have their shift for that direction.", "Wavevectors q are in the reciprocal axes of the conventional cell.", "The remaining notes are on the crystal's structure and ground state.", "The gap in r²SCAN is typically 20 to 30% too narrow, by our tests."], "values": {"has_imaginary_modes": false, "highest_frequency_cm-1": 989, "optical_frequencies_at_gamma_cm-1": [94, 99, 104, 113, 133, 138, 145, 154, 161, 175, 175, 186, 196, 205, 206, 229, 243, 244, 249, 265, 276, 296, 302, 308, 328, 330, 336, 344, 350, 356, 391, 416, 418, 420, 424, 442, 445, 452, 461, 531, 555, 558, 573, 587, 635, 638, 639, 664, 666, 682, 693, 699, 710, 728, 739, 746, 752, 759, 790, 805, 805, 810, 823, 828, 856, 884, 886, 922, 926], "highest_longitudinal_frequency_at_gamma_cm-1": 989, "frequencies_at_zone_boundary_cm-1": {"q = (1, 0, 0)": [54, 71, 77, 89, 96, 111, 123, 124, 133, 140, 145, 148, 171, 177, 197, 205, 209, 227, 227, 247, 250, 255, 271, 271, 279, 283, 304, 343, 346, 349, 357, 360, 380, 392, 393, 394, 396, 397, 436, 444, 464, 470, 544, 574, 577, 583, 608, 614, 644, 649, 653, 670, 673, 694, 696, 721, 732, 733, 743, 756, 766, 797, 804, 805, 821, 852, 875, 878, 884, 888, 895, 955], "q = (1/2, 1/2, 0)": [72, 78, 81, 82, 97, 114, 120, 135, 138, 144, 161, 163, 165, 170, 185, 193, 194, 201, 222, 226, 240, 255, 274, 281, 295, 305, 310, 324, 331, 332, 363, 364, 380, 381, 394, 411, 412, 426, 431, 443, 462, 476, 542, 559, 568, 575, 618, 630, 631, 638, 647, 680, 691, 696, 701, 706, 730, 736, 745, 749, 789, 801, 805, 806, 814, 814, 838, 862, 892, 900, 952, 955], "q = (1/2, 1/2, 1/2)": [89, 94, 95, 105, 108, 117, 130, 135, 139, 150, 158, 179, 188, 196, 203, 224, 231, 232, 246, 256, 259, 260, 278, 283, 294, 303, 311, 322, 331, 337, 350, 350, 364, 376, 383, 387, 414, 416, 441, 446, 473, 484, 496, 516, 538, 569, 592, 616, 628, 638, 671, 681, 690, 694, 720, 726, 744, 744, 749, 752, 771, 773, 823, 827, 836, 849, 854, 858, 897, 902, 913, 932], "q = (1, 0, 1/2)": [92, 92, 95, 95, 113, 113, 139, 139, 164, 164, 167, 167, 193, 193, 206, 206, 208, 208, 245, 245, 253, 253, 267, 267, 306, 306, 320, 320, 344, 344, 349, 349, 389, 389, 394, 394, 417, 417, 451, 451, 462, 462, 514, 514, 532, 532, 611, 611, 622, 622, 664, 664, 715, 715, 731, 731, 740, 740, 756, 756, 768, 768, 817, 817, 842, 842, 873, 873, 890, 890, 917, 917], "q = (0, 0, 1/2)": [93, 93, 100, 100, 109, 109, 136, 136, 156, 156, 181, 181, 183, 183, 217, 217, 234, 234, 244, 244, 261, 261, 281, 281, 300, 300, 314, 314, 326, 326, 336, 336, 360, 360, 404, 404, 422, 422, 448, 448, 473, 473, 502, 502, 569, 569, 593, 593, 627, 627, 668, 668, 708, 708, 720, 720, 749, 749, 750, 750, 771, 771, 827, 827, 843, 843, 871, 871, 894, 894, 911, 911]}, "dispersion_cm-1": {"(ζ, 0, 0)": {"ζ = 0": [0, 0, 0, 94, 99, 104, 120, 138, 145, 153, 154, 161, 175, 177, 186, 196, 205, 206, 229, 243, 244, 251, 276, 291, 302, 304, 308, 328, 330, 336, 346, 350, 356, 391, 416, 420, 423, 424, 442, 445, 452, 461, 531, 558, 573, 587, 594, 635, 638, 648, 664, 666, 682, 695, 699, 710, 728, 739, 746, 752, 790, 805, 805, 810, 823, 828, 848, 884, 886, 900, 922, 927], "ζ = 1/2*": [41, 45, 84, 94, 100, 102, 118, 124, 142, 145, 147, 153, 168, 170, 180, 202, 206, 217, 239, 242, 251, 256, 271, 286, 293, 302, 310, 324, 330, 342, 352, 353, 358, 393, 401, 404, 418, 428, 434, 438, 464, 466, 538, 561, 567, 589, 615, 625, 636, 644, 659, 668, 678, 695, 697, 714, 729, 737, 744, 754, 779, 803, 804, 805, 820, 843, 856, 884, 887, 896, 901, 947], "ζ = 1": [54, 71, 77, 89, 96, 111, 123, 124, 133, 140, 145, 148, 171, 177, 197, 205, 209, 227, 227, 247, 250, 255, 271, 271, 279, 283, 304, 343, 346, 349, 357, 360, 380, 392, 393, 394, 396, 397, 436, 444, 464, 470, 544, 574, 577, 583, 608, 614, 644, 649, 653, 670, 673, 694, 696, 721, 732, 733, 743, 756, 766, 797, 804, 805, 821, 852, 875, 878, 884, 888, 895, 955]}, "(0, ζ, 0)": {"ζ = 0": [0, 0, 0, 94, 99, 104, 113, 133, 138, 145, 161, 171, 175, 175, 186, 196, 205, 206, 229, 243, 244, 249, 265, 276, 296, 302, 310, 328, 331, 336, 344, 354, 356, 392, 416, 418, 420, 424, 442, 445, 457, 461, 549, 555, 558, 573, 590, 635, 638, 639, 666, 682, 690, 693, 699, 715, 728, 739, 746, 759, 761, 790, 805, 805, 810, 828, 829, 856, 886, 922, 926, 989], "ζ = 1/2*": [44, 73, 89, 96, 102, 105, 117, 128, 132, 144, 163, 164, 178, 179, 184, 191, 202, 206, 212, 220, 248, 250, 265, 277, 293, 298, 304, 324, 340, 351, 360, 365, 372, 391, 393, 401, 415, 426, 430, 434, 471, 472, 534, 572, 573, 579, 593, 627, 637, 640, 648, 681, 692, 694, 700, 714, 730, 736, 743, 758, 766, 803, 804, 809, 815, 819, 838, 861, 889, 920, 922, 973], "ζ = 1": [54, 71, 77, 89, 96, 111, 123, 124, 133, 140, 145, 148, 171, 177, 197, 205, 209, 227, 227, 247, 250, 255, 271, 271, 279, 283, 304, 343, 346, 349, 357, 360, 380, 392, 393, 394, 396, 397, 436, 444, 464, 470, 544, 574, 577, 583, 608, 614, 644, 649, 653, 670, 673, 694, 696, 721, 732, 733, 743, 756, 766, 797, 804, 805, 821, 852, 875, 878, 884, 888, 895, 955]}, "(0, 0, ζ)": {"ζ = 0": [0, 0, 0, 94, 99, 104, 131, 138, 142, 154, 161, 173, 175, 186, 196, 201, 205, 206, 229, 243, 244, 250, 265, 276, 297, 302, 308, 328, 330, 336, 349, 350, 356, 391, 416, 420, 424, 432, 442, 445, 452, 461, 531, 558, 567, 573, 587, 635, 638, 650, 664, 666, 682, 699, 710, 728, 739, 739, 746, 752, 761, 790, 805, 810, 823, 828, 854, 884, 886, 906, 922, 938], "ζ = 1/4*": [56, 61, 100, 100, 107, 113, 128, 142, 146, 154, 161, 168, 186, 187, 199, 210, 220, 221, 224, 242, 259, 261, 270, 286, 288, 291, 303, 327, 331, 336, 338, 355, 375, 391, 391, 396, 412, 431, 449, 454, 460, 466, 516, 543, 564, 565, 584, 615, 639, 645, 652, 672, 679, 707, 724, 734, 741, 745, 749, 755, 758, 784, 815, 822, 829, 838, 851, 884, 893, 894, 915, 930], "ζ = 1/2": [93, 93, 100, 100, 109, 109, 136, 136, 156, 156, 181, 181, 183, 183, 217, 217, 234, 234, 244, 244, 261, 261, 281, 281, 300, 300, 314, 314, 326, 326, 336, 336, 360, 360, 404, 404, 422, 422, 448, 448, 473, 473, 502, 502, 569, 569, 593, 593, 627, 627, 668, 668, 708, 708, 720, 720, 749, 749, 750, 750, 771, 771, 827, 827, 843, 843, 871, 871, 894, 894, 911, 911]}}, "density_of_states": {"bin_width_cm-1": 50, "percent_of_modes": [0, 5, 8, 8, 8, 7, 7, 6, 6, 3, 3, 3, 5, 5, 8, 4, 6, 4, 3, 0]}, "mean_frequency_cm-1": 459, "mean_frequency_by_element_cm-1": {"Cd": 127, "Al": 474, "O": 497}, "debye_temperature_of_the_mean_frequency_K": 880, "widest_gap_cm-1": 0, "zero_point_energy_meV_per_atom": 85.3, "vibrational_free_energy_meV_per_atom": {"50 K": 85, "100 K": 84, "200 K": 77, "298 K": 64, "600 K": -8, "1000 K": -155}, "vibrational_entropy_J_per_K_mol_atoms": {"50 K": 0.9, "100 K": 3.5, "200 K": 9.8, "298 K": 15.6, "600 K": 29.3, "1000 K": 41.1}, "isochoric_heat_capacity_J_per_K_mol_atoms": {"50 K": 2.1, "100 K": 6.0, "200 K": 12.4, "298 K": 16.6, "600 K": 22.1, "1000 K": 23.8}, "isochoric_specific_heat_at_298_K_J_per_g_K": 0.6, "mean_on_site_force_constant_N_per_m": {"Cd": 140, "Al": 447, "O": 296}, "rms_displacement_along_one_axis_at_298_K_Å": {"Cd": 0.081, "Al": 0.071, "O": 0.086}, "rms_displacement_along_one_axis_at_0_K_Å": {"Cd": 0.037, "Al": 0.044, "O": 0.056}, "rms_displacement_by_axis_at_298_K_Å": {"Cd": {"a": 0.087, "b": 0.078, "c": 0.079}, "Al": {"a": 0.072, "b": 0.07, "c": 0.07}, "O": {"a": 0.09, "b": 0.083, "c": 0.085}}}, "structure": {"cell": {"a": 12.629, "b": 8.854, "c": 5.417, "beta": 105.39}, "sites": [["Cd", "4e", 0, 0.2101, 0.25], ["Al", "8f", 0.1226, 0.4383, 0.7388], ["Al", "8f", 0.1578, 0.0835, 0.8159], ["O", "4e", 0, 0.4712, 0.25], ["O", "8f", 0.1144, 0.0652, 0.0963], ["O", "8f", 0.1162, 0.2504, 0.648], ["O", "8f", 0.1962, 0.4461, 0.0715]], "relaxed_in": "r²SCAN", "starting_structure": "a calculated one from the Materials Project"}, "ground_state": {"method": "r²SCAN", "program": "dft", "energy_above_hull_meV_per_atom": 20, "magnetic_order": "none"}, "notes_on_the_results": {"notes": ["The zone's boundary is listed only where a wave doubles the cell. The softest mode there has 50% of its kinetic energy on Cd, 27% on O and 23% on Al, and moves the atoms mostly along a. Cd moves furthest.", "The spectrum has no gap wider than 6 cm⁻¹."]}, "run_times": {"this_property": ["r²SCAN single point, 168 runs: from 7 s (24 atoms, 64 k-points) to 31 s (48 atoms, 32 k-points) on 16 vCPUs (AMD EPYC), summing to 50 min.", "r²SCAN DFPT permittivity and Born charges with their ground state (24 atoms, 36 k-points, further k-points of its own for the field's response): 25 s on 16 vCPUs (AMD EPYC).", "phonopy, phonon spectrum and thermal properties from given force constants (24 atoms): 10 s on 4 vCPUs (AMD EPYC).", "phonopy, phonon density of states from given force constants (24 atoms): 5 s on 4 vCPUs (AMD EPYC).", "phonopy, phonon dispersion from given force constants (24 atoms): 2 s on 4 vCPUs (AMD EPYC).", "Together these used 14 vCPU-hours."]}}